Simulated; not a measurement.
{"formula": "Sr5In2Bi6", "space_group": "Pbam", "property": "core-level shift in X-ray photoemission", "of": {"line": "Bi 4f", "reference": "bismuth, in space group 166"}, "method": {"name": "r²SCAN without spin–orbit coupling, with a core electron lifted to the Fermi level on one atom in a supercell of 104 atoms, and the valence electrons relaxed (ΔSCF). Our own script subtracts the reference crystal's result", "program": "VASP 6.6.1", "known_error": "In our tests on 43 lines of metals it missed the measured shifts by 0.3 eV on average, and Pd's and Pt's in intermetallics were about 0.6 too high."}, "notes": ["The sites of Bi are numbered as the structure lists them, and a value without a site is the mean over its atoms.", "A positive shift is a higher binding energy than the reference's. The initial-state part is from the level's depth in the ground state, and the screening part is positive where the hole is screened less well than in the reference. Satellites, vibrations and surfaces are left out.", "The level's depth is from the crystal's own cell, and the screening part from two runs of the supercell with the same settings, with the hole and without. There the hole's atom is a species of its own, and the others may have softer PAW files.", "The reference was calculated at its measured structure."], "caution": "Some of these results are doubtful; see the notes after them.", "structure": {"cell": {"a": 7.837, "b": 24.669, "c": 4.758}, "sites": [["Sr", "2a", 0, 0, 0], ["Sr", "4g", 0.0355, 0.4112, 0], ["Sr", "4g", 0.2311, 0.2448, 0], ["In", "4h", 0.1807, 0.1208, 0.5], ["Bi", "4g", 0.0386, 0.8642, 0], ["Bi", "4h", 0.0077, 0.6882, 0.5], ["Bi", "4h", 0.1956, 0.5024, 0.5]], "relaxed_in": "r²SCAN+rVV10", "starting_structure": "a calculated one from the Materials Project"}, "values": {"binding_energy_from_the_fermi_level_eV": 156.1, "binding_energy_shift_eV": -0.9, "initial_state_part_eV": -0.83, "screening_part_eV": -0.07, "binding_energy_from_the_fermi_level_by_site_eV": {"Bi1": 156.15, "Bi2": 155.86, "Bi3": 156.3}, "binding_energy_shift_by_site_eV": {"Bi1": -0.85, "Bi2": -1.14, "Bi3": -0.7}, "initial_state_part_by_site_eV": {"Bi1": -0.82, "Bi2": -1.2, "Bi3": -0.47}, "screening_part_by_site_eV": {"Bi1": -0.03, "Bi2": 0.05, "Bi3": -0.23}, "counted_from": "the Fermi level", "reference_counted_from": "the Fermi level"}, "ground_state": {"method": "r²SCAN+rVV10", "program": "our DFT code", "energy_above_hull_meV_per_atom": 0, "magnetic_order": "none"}, "notes_on_the_results": {"notes": ["In the supercell of the reference, bismuth, the hole raises the Fermi level by 0.3 eV, so these energies may all be too low by up to that much."]}, "run_times": {"this_property": ["VASP, r²SCAN ground state with its core levels, 2 runs: 60 s (2 atoms, 15×15×15 k-mesh) and 34 min (26 atoms, 120 k-points) on 16 vCPUs (AMD EPYC).", "VASP, r²SCAN ΔSCF core-level binding energy from a ground state and a core-hole run, 4 runs: from 3.5 min (32 atoms, 3×3×3 k-mesh) to 41 min (104 atoms, 8 k-points) on 16 vCPUs (AMD EPYC), summing to 2.0 h.", "Together these used 41 vCPU-hours.", "Its runs, timed or not, include those on its reference."]}}